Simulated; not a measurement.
{"formula": "La4IrSi3", "space_group": "Pmm2", "property": "Bader charges", "method": {"name": "r²SCAN, with Bader's analysis of the density", "program": "our DFT code", "known_error": "In our tests on over 100 crystals, our DFT code's and VASP's mean charges of an element differed by 0.01 e in the median, and by about 0.3 e at most, in perchlorates, where our DFT code's match a calculation with all the electrons."}, "notes": ["Sites are numbered by element in the order of the structure's list, and are given only where an element's atoms differ by 0.05 e or more.", "A Bader charge is not an oxidation state: in a salt it's usually smaller, and in an alloy it also counts how the atoms share the space.", "Our own script averages the atoms' charges, and gives any maximum of the density on a bond between two like atoms of a non-metal or metalloid to those atoms.", "Electrons between the atoms, as in an electride, count as an atom's unless the density has a maximum there.", "The values leave out spin–orbit coupling.", "The remaining notes are on the crystal's structure and ground state.", "r²SCAN can give a metal moments that are too large, or that the real one lacks, and can choose the wrong order."], "caution": "The crystal's structure or ground state is in some doubt; see the notes after the results.", "structure": {"cell": {"a": 4.038, "b": 4.484, "c": 11.328}, "sites": [["La", "1a", 0, 0, 0], ["La", "1b", 0, 0.5, 0.4957], ["La", "1c", 0.5, 0, 0.7085], ["La", "1d", 0.5, 0.5, 0.2198], ["Ir", "1a", 0, 0, 0.2834], ["Si", "1b", 0, 0.5, 0.7886], ["Si", "1c", 0.5, 0, 0.4109], ["Si", "1d", 0.5, 0.5, 0.9172]], "relaxed_in": "r²SCAN", "starting_structure": "a calculated one from the Alexandria database"}, "values": {"mean_charges_e": {"La": 1.26, "Ir": -1.93, "Si": -1.04}, "charges_of_unlike_sites_e": {"La1": 1.3, "La2": 1.24, "La3": 1.17, "La4": 1.34, "Si1": -1.18, "Si2": -0.76, "Si3": -1.18}, "mean_basin_volumes_Å3": {"La": 24.8, "Ir": 30.0, "Si": 25.3}}, "ground_state": {"method": "r²SCAN", "program": "our DFT code", "energy_above_hull_meV_per_atom": 72, "magnetic_order": "ferromagnetic", "kind_of_order_is_decided_in_this_method": false}, "notes_on_the_results": {"notes": ["The remaining notes are on the crystal's structure and ground state.", "The magnetic order is undecided, since the lowest states are too close to rank with confidence."]}, "run_times": {"this_property": ["Our DFT code, r²SCAN single point with Bader charges (8 atoms, 504 k-points, spin-polarised): 83 s on 16 vCPUs (Intel Xeon)."]}}